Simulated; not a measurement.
{"material": "amorphous Bi₅₀Ti₅₀ oxide", "nominal_atomic_percent": {"Bi": 18.18, "O": 63.64, "Ti": 18.18}, "how_its_cells_were_made": "The learned potential PET-MAD-S 1.6 cooled 6 melts of about 99 atoms (starting temperature 3200 to 4000 K) at 70 to 87 K/ps, with its pressure corrected to DFT's, to 45% of their starting temperature, and then to 300 K in a few ps. VASP, in r²SCAN+rVV10 without spin, then relaxed each glass's atoms and volume at 0 K. Springs kept the hot anions from pairing. So fast a quench leaves more disorder than a real glass has, and the composition may really crystallise or unmix.", "cell": "Number 6 of 6. One cell's values scatter about the glass's.", "atoms_in_the_cell": {"Bi": 18, "O": 63, "Ti": 18}, "structure": {"method": "A learned potential's quench, last relaxed in r²SCAN+rVV10 by our DFT code.", "cubic_cell_side_angstrom": 11.079, "positions_angstrom": {"Bi": [[1.56, 9.12, 5.1], [1.88, 1.42, 6.69], [8.78, 6.32, 5.4], [2.55, 10.21, 0.9], [7.29, 7.73, 9.32], [7.87, 3.09, 4.62], [5.35, 8.48, 3.8], [7.71, 0.41, 9.78], [9.57, 2.79, 1.21], [5.83, 2.86, 0.92], [5.22, 5.68, 6.46], [7.79, 6.11, 1.37], [0.27, 5.18, 10.32], [1.52, 5.99, 7.21], [3.61, 3.88, 9.13], [4.11, 6.42, 0.78], [2.28, 2.81, 1.51], [0.42, 0.96, 9.87]], "O": [[2.86, 1.87, 8.73], [1.49, 6.83, 2.28], [3.7, 5.03, 5.04], [5.71, 5.09, 1.05], [6.7, 5.58, 8.81], [9.18, 7.58, 8.1], [0.08, 10.1, 0.35], [5.35, 8.09, 8.12], [10.21, 5.18, 1.62], [8.83, 1.36, 6.74], [7.68, 9.58, 2.43], [1.47, 0.48, 2.4], [11.07, 10.14, 8.62], [5.84, 0.48, 3.62], [6.17, 9.93, 5.88], [7.9, 2.82, 8.79], [3.39, 0.92, 0.15], [1.57, 4.42, 8.78], [2.21, 3.96, 3.42], [9.37, 0.58, 2.02], [2.84, 4.65, 0.44], [0.52, 0.33, 5.08], [9.77, 7.83, 1.52], [4.86, 3.56, 7.3], [7.54, 3.86, 6.64], [4.35, 10.92, 7.57], [3.72, 1.76, 5.19], [0.31, 8.45, 6.75], [11.07, 2.02, 7.98], [6.68, 0.42, 0.94], [2.59, 10.04, 9.62], [2.69, 9.04, 7.01], [6.34, 7.71, 0.5], [1.62, 3.34, 5.95], [6.36, 1.28, 6.29], [7.88, 3.93, 0.18], [4.29, 2.83, 2.44], [5.48, 10.18, 10.13], [8.32, 5.01, 3.86], [9.82, 4.5, 8.77], [3.55, 5.81, 7.76], [8.29, 9.66, 10.9], [10.83, 2.46, 3.4], [0.36, 5.45, 4.18], [3.84, 10.0, 4.8], [4.04, 6.65, 2.89], [8.32, 0.01, 4.37], [5.8, 3.63, 4.52], [10.0, 7.5, 4.13], [8.61, 6.25, 10.48], [9.04, 9.38, 5.84], [2.17, 7.06, 5.09], [7.49, 7.72, 4.33], [10.41, 9.76, 3.14], [4.61, 9.53, 1.62], [8.2, 10.2, 7.99], [0.35, 3.15, 11.02], [4.7, 7.66, 5.62], [1.39, 7.3, 9.0], [5.53, 1.74, 9.16], [7.36, 2.43, 2.37], [9.53, 1.35, 10.49], [10.07, 3.73, 5.89]], "Ti": [[4.67, 9.1, 6.9], [4.18, 0.46, 9.28], [8.81, 9.13, 3.97], [9.67, 9.66, 1.15], [6.39, 2.63, 7.54], [2.44, 5.93, 3.74], [9.81, 9.11, 7.54], [8.08, 4.65, 9.52], [10.79, 6.59, 2.57], [1.55, 9.02, 8.49], [4.08, 3.35, 4.27], [7.86, 10.96, 6.24], [4.98, 0.35, 5.15], [11.03, 0.51, 3.37], [7.51, 0.48, 2.63], [0.41, 3.7, 4.61], [9.54, 2.92, 7.49], [6.13, 9.63, 0.65]]}}, "density": {"method": "The volume that VASP's r²SCAN+rVV10 gave after the learned potential's quench.", "known_error": "It was 4% from the measured density (root mean square) in 45 oxide glasses and dense films.", "g_per_cm3": 6.88}, "thermal_conductivity": {"method": "Calculated by the harmonic theory of Allen and Feldman, in r²SCAN+rVV10 without spin, by our plane-wave PAW DFT code. That relaxed the cell's atoms again at its volume, to 0.003 eV/Å, and found its force constants by perturbation theory, at 500 eV and Γ. They were interpolated to 4×4×4 wavevectors, with the long-ranged forces of the Born charges. A mode's diffusivity sums its couplings to the others by the heat flux, and we gave that sum's delta function a Gaussian's standard deviation of 1 meV, which is four spacings of the lower half of the modes. The modes have Bose–Einstein statistics, and the structure is frozen at every temperature. Anharmonicity, the long free paths of sound waves, any electrons' heat and a film's interfaces are left out.", "known_error": "It usually reads low, and it failed its check on films. For about 55 bulk oxide glasses at room temperature, it gave a median 0.8 of the measured value, and 0.65 to 1.1 for eight in ten. About a quarter of those were measured as diffusivities, which we multiplied by our own heat capacities. For 19 oxide and nitride films the median was 0.8 too, but that range was 0.5 to 1.6, and it predicted the changes between one laboratory's films no better than assuming none. In–Zn and In–Ga–Zn oxides read 0.45 to 0.75, and no oxide of Hf or Zr could be checked. Other temperatures are nearly unchecked, and the cold values can be much lower still, as Si₃N₄'s was at 100 K.", "at_300_k_w_per_m_k": 0.794, "along_x_y_and_z_at_300_k_w_per_m_k": [0.819, 0.783, 0.779], "by_temperature_w_per_m_k": {"100 K": 0.374, "150 K": 0.534, "200 K": 0.652, "250 K": 0.735, "300 K": 0.794, "400 K": 0.867, "500 K": 0.907, "600 K": 0.931}}, "dielectric_response": {"method": "Perturbation theory in r²SCAN+rVV10 by our DFT code, on a shifted 2×2×2 mesh, with the ions' part from the harmonic modes at Γ. One soft mode can dominate that part in a cell.", "known_error": "These weren't themselves checked against measurements. In 356 oxide cells both constants were a median 2% above those of a method in VASP, whose static constant erred by about 25% against measured oxides. That one was 1.6 to 1.8 times too high for five of nine films with much La or Zr, and only 0.4 to 0.6 of the four highest measured constants, those of Nb₂O₅, SrTa₂O₆, LaLuO₃ and a bismuth borate.", "electronic_dielectric_constant": 5.7, "static_dielectric_constant": 44.8, "mean_born_charges_e": {"Bi": 4.5, "O": -2.74, "Ti": 5.09}}, "run_times": ["r²SCAN+rVV10 relaxation, perturbation theory with a field and Allen–Feldman sums in our DFT code (99 atoms): 634 s on 16 vCPUs (AMD EPYC)."]}